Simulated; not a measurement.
{"formula": "La4BiTe7", "space_group": "P-4m2", "property": "optical response and colour of a metal", "method": {"name": "r²SCAN+rVV10", "program": "dft", "known_error": "In our tests on 21 metals, its reflectance near 633 nm missed the measured one by 4 percentage points in the median, but by 19 to 28 in copper, TiN and AuAl₂, and in an earlier test by 38 in VN."}, "notes": ["The spectrum is that of independent particles, without local fields or spin–orbit coupling. The free electrons' damping isn't calculated, but taken as 0.1 eV. The transitions between bands are smeared by 0.1 eV, and their lifetimes, which would smooth peaks and dips, are left out.", "A reflectance is a flat surface's at normal incidence, and the colour is that of its mirror reflection in daylight. They and ε are means over polarisations. The film is free-standing and has that mean ε, and the sunlight is AM1.5G. The sphere is far smaller than the wavelength, and a value for a range is a mean over photon energy. The dip is the lowest clear local minimum from 390 to 750 nm, and its place is only rough.", "r²SCAN+rVV10 misplaces the f levels of La, so the transitions from or to them are unreliable.", "The lowest plasmon is taken as the first energy at which ε₁ rises through zero with an ε₂ under 2, or under 5 if that zero is sharp. The strongest peak of energy loss can lie far higher. Over 8 eV ε₁ often grazes zero, so the plasmon can be many eV wide, and another zero could have counted. Its energy hasn't been tested against measurement."], "values": {"unscreened_plasma_energy_of_free_electrons_eV": 4.7, "least_unscreened_plasma_energy_over_polarisations_eV": 0.27, "polarisation_of_plasmon_and_onset": "across c", "lowest_plasmon_eV": 14.99, "interband_onset_eV": null, "reflectance_percent": {"450 nm": 34, "550 nm": 28, "633 nm": 26, "650 nm": 25}, "permittivity_at_633_nm": {"ε1": 6.8, "ε2": 4.3}, "dip_in_reflectance": {"wavelength_nm": 670, "reflectance_percent": 25}, "interband_ε2": {"0.5 eV": 5.4, "0.75 eV": 2.1, "1 eV": 1.9, "1.25 eV": 1.3, "1.5 eV": 1.8, "2 eV": 4.2, "3 eV": 9.9, "5 eV": 11}, "colour_CIELAB": {"L*": 60, "a*": 0, "b*": -8, "C*": 8}, "sunlight_absorbed_by_an_opaque_piece_percent": 54, "daylight_through_a_10_nm_film_percent": 55, "width_of_hyperbolic_range_eV": 1.25, "absorption_of_a_small_sphere_in_water_um2_per_um3": {"400 to 700 nm": 11, "700 to 1350 nm": 14}, "mean_interband_ε2_from_800_to_2500_nm": 2.0}, "structure": {"cell": {"a": 4.528, "c": 18.718}, "sites": [["La", "2g", 0, 0.5, 0.1416], ["La", "2g", 0, 0.5, 0.6355], ["Bi", "1a", 0, 0, 0], ["Te", "1b", 0.5, 0.5, 0], ["Te", "1c", 0.5, 0.5, 0.5], ["Te", "1d", 0, 0, 0.5], ["Te", "2g", 0, 0.5, 0.3188], ["Te", "2g", 0, 0.5, 0.8133]], "relaxed_in": "r²SCAN+rVV10", "starting_structure": "a calculated one, made by putting other elements into a structure from the Materials Project or the Crystallography Open Database and relaxing it with the learned potential PET-OMat"}, "ground_state": {"method": "r²SCAN+rVV10", "program": "dft", "energy_above_hull_meV_per_atom": 11, "magnetic_order": "none"}, "notes_on_the_results": {"notes": ["The free electrons' plasma energy is 4.70 eV (5.7 across c and 0.3 along c). The plasmon is given for light polarised across c, where the crystal conducts best. That polarisation's ε₁ first rises through zero at 1.72 eV, but with an ε₂ of 3.3 that is too damped to count as a plasmon. With such a loss a zero counts only if its width is under a fifth of its energy, and this one's width is 0.45 eV. The lowest zero that is sharp, or has little loss, is the plasmon at 14.99 eV.", "Up to 8 eV, the mean ε₂ of the transitions between bands has a local peak of 12 at 4.2 eV. For light polarised across c, the ε₂ of the transitions between bands is already over 1 at 0.3 eV, the lowest energy that is looked at, so no onset is given. A clear window, in which it stays under 1 just above the plasmon, is looked for only where the plasmon lies under 5 eV.", "At 633 nm, by axis, ε is 2.9 + 4.3i across c and 14 + 4.3i along c. Depending on the polarisation, it reflects 21% across c and 35% along c, a contrast of 14 points.", "Between 0.5 and 5 eV, a small sphere of it in water absorbs with its most prominent peak at 1.53 eV, where its cross-section for each volume is 40 μm² per μm³ and ε is −3.5 + 2.8i for the polarisation that absorbs most. The sphere's plasmon needs ε₁ near −3.5 and a small ε₂.", "From 0.3 eV, the lowest energy that is looked at, to 1.55 eV the crystal is hyperbolic: ε₁ is negative for one polarisation and positive for another, and in both larger in size than ε₂. The loss matters least at 0.76 eV, where ε is −50 + 10i across c and 12 + 0.70i along c. Its upper end is set by the negative ε₁, and just beyond it ε is −2.8 + 2.9i across c."]}, "run_times": {"this_property": ["r²SCAN+rVV10 single point with independent-particle optics (12 atoms, 196 k-points, 98-point k-mesh for the optics, 239 bands, k·p interpolation between the k-points): 5.0 min on 4 vCPUs (AMD EPYC)."]}}